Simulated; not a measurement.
{"formula": "CaZn2", "space_group": "Imma", "property": "the elastic constants, and the bulk, shear and Young's moduli", "method": {"name": "small strains, starting from the crystal as relaxed in LDA", "program": "our DFT code", "run_in": "LDA", "as_run": ["Our DFT code strained the relaxed crystal, in LDA."], "in_general": "The cell is strained slightly along each independent direction, its atoms are relaxed, and the elastic constants are read from the stresses, in the ground state's own method and magnetic order. The moduli are Hill's means for a dense polycrystal at 0 K. They say how a perfect crystal gives at first, and nothing of when it yields or breaks. Our DFT code, VASP or ABINIT gives the forces and stresses, and our own scripts fit the constants to them. Outside our DFT code they also relax the atoms, and they correct VASP's stress for its cutoff."}, "notes": ["Our DFT code strained the relaxed crystal, in LDA."], "structure": {"cell": {"a": 4.44, "b": 7.133, "c": 7.217}, "sites": [["Ca", "4e", 0, 0.25, 0.0537], ["Zn", "8h", 0, 0.0645, 0.6634]], "relaxed_in": "LDA", "starting_structure": "a calculated one from the Materials Project"}, "values": {"bulk_modulus_in_GPa": 59, "shear_modulus_in_GPa": 28, "Young's_modulus_in_GPa": 73}, "notes_on_the_results": {"notes": ["Elastic constants in GPa (atoms relaxed under strains of about 2%, x along a and y in the plane of a and b): C₁₁ = 130, C₁₂ = 19.1, C₁₃ = 42.3, C₂₂ = 107, C₂₃ = 42.8, C₃₃ = 84.1, C₄₄ = 24.6, C₅₅ = 35.3, C₆₆ = 17.7.", "A polycrystal, by Hill's mean: bulk modulus 58.6 GPa, shear modulus 28.1 GPa, Young's modulus 72.7 GPa, Poisson's ratio 0.29."]}, "run_times": {"this_calculation": ["Our DFT code, LDA relaxation in a fixed cell for the elastic constants, 6 runs (6 atoms, 15×15×15 k-mesh): from 33 s to 1.9 min (both of those: 4 steps) on 16 vCPUs, summing to 5.8 min."]}}